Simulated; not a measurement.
{"formula": "InN", "space_group": "P6_3mc", "property": "relaxed structure and ground state", "method": {"name": "BLYP", "program": "dft", "in_general": "The crystal is relaxed with density functional theory in a plane-wave PAW code, using BLYP, a GGA functional, with spin. DFT starts from a learned potential's guess (PET-MAD or PET-OMat) where that lies near the starting structure, and from the starting structure too where the guess goes far. A few collinear magnetic orders are tried wherever a moment survives, and the relaxation keeps the starting symmetry unless such an order lowers it. All this is at 0 K, for perfectly ordered crystals, without zero-point energy, spin–orbit coupling, a Hubbard U or long-range dispersion forces."}, "values": {"volume_Å3_per_atom": 16.72, "density_g_per_cm3": 6.4, "formation_energy_eV_per_atom": 0.189, "band_gap_eV": 0.0, "magnetic_order": "none"}, "structure": {"cell": {"a": 3.625, "c": 5.877}, "sites": [["In", "2b", "1/3", "2/3", 0], ["N", "2b", "1/3", "2/3", 0.378]], "relaxed_in": "BLYP", "starting_structure": "a measured one from the Crystallography Open Database", "before_relaxation": {"space_group": "P6_3mc", "cell": {"a": 3.533, "c": 5.693}, "sites": [["In", "2b", "1/3", "2/3", 0], ["N", "2b", "1/3", "2/3", 0.375]]}}, "measured": ["Measured at an unlisted temperature: a = 3.533 Å and c = 5.693 Å (Juza and Hahn, Zeitschrift für anorganische und allgemeine Chemie, 1938; COD 1010169). Cells that old were often given in kX units, and so may be 0.2% too short. The relaxed volume is 8.7% larger. In the measured cell, the relaxed fractional coordinates put every atom within 0.01 Å of its measured place."], "notes_on_the_results": {"notes": ["Relaxed InN: space group P6_3mc, 4 atoms in the primitive cell, 16.72 Å³ per atom, 6.40 g/cm³", "Neighbours: In has 4 N (3 at 2.21 and 1 at 2.22 Å) [InN₄ tetrahedron]. N has 4 In (3 at 2.21 and 1 at 2.22 Å). The shortest In–In distance is 3.61 Å.", "Formation energy: 0.189 eV per atom, from tetragonal In (space group I4/mmm) and N₂ molecules.", "Magnetism: no moments survive from a start with parallel spins.", "Band gap (BLYP): none, or under 0.05 eV, as the valence and conduction bands touch or nearly do. The density of states at the Fermi level, averaged over about 0.1 eV, is under 0.02 per eV per atom."]}, "run_times": {"this_calculation": ["BLYP single point, 3 runs (4 atoms): from 2 s (600 k-points, light settings) to 4 s (196 k-points, spin-polarised) on 4 vCPUs (Intel Xeon), summing to 9 s.", "BLYP relaxation, 2 runs (4 atoms): 17 s (3,888 k-points, 2 steps) and 19 s (847 k-points, 8 steps) on 4 vCPUs (Intel Xeon).", "BLYP single point with band energies, 3 runs (4 atoms, 847 k-points): from 2 s (bands at 3 k-points) to 15 s (bands at 808 k-points) on 4 vCPUs (Intel Xeon), summing to 23 s.", "Together these used 4.5 vCPU-minutes."]}}